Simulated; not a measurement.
{"conductor": "CoSi2 (fluorite)", "boundary": "Σ9 (221)[1-10] symmetric tilt boundary", "disorientation_deg": 38.9, "guest": "P in place of Co", "series": ["The resistance that guests add to the Σ9 (221)[1-10] symmetric tilt boundary of CoSi2 (fluorite)", "The resistance that P adds to conductors' grain boundaries"], "method": "Landauer transmission at zero bias between two semi-infinite perfect crystals, from plane-wave PAW DFT in our DFT code, in r²SCAN, PBEsol and LAK (the meta-GGA of Lebeda, Aschebrock and Kümmel), all on one structure. The junction's potential comes from a slab of 166 atoms, with about 15 Å or more of each crystal, k-points that span 38 Å or more, a Gaussian smearing of 0.1 eV and no search for lower electronic states. Each crystal's potential comes from a bulk run of its own. The plane waves fade out smoothly around 510 eV in r²SCAN, 390 eV in PBEsol and 570 eV in LAK. The conductance per area, G, is averaged over the electrons' energies at 300 K, with the atoms at rest, and is summed over 435 inequivalent k-points in r²SCAN, which the program refined. With G₁ and G₂ the perfect crystals' ballistic conductances, the specific resistance is 1/G − (1/G₁ + 1/G₂)/2, a formula that takes the arriving electrons' directions to be randomised. 1 fΩ m² is 10⁻¹⁵ Ω m². Those sizes and methods are of the cell with 2.36 guests per nm². The clean boundary has the same cutoffs, in its own repeat.", "structure_found_by": "The clean boundary is flat, ordered and at 0 K. 718 trials on interatomic potentials, ranked by the learned potential PET-MAD, proposed its forms, at the crystal's own composition. r²SCAN relaxed the best in a periodic bicrystal, whose boundaries are about 12 Å apart, and this is the lowest that ended soundly, or the simplest that ties with it. It was then set between two perfect crystals at r²SCAN's lattice, which were held at the offset of that bicrystal's grains, and r²SCAN relaxed the 19 Å between them again, in a slab with about 7 Å or more of each. At 0.79 guests per nm², a learned potential proposed the guest's sites, r²SCAN relaxed 6 of them, and the lowest sound one was taken. Each denser cell starts from that site in a smaller repeat, with no new search, so it needn't be the lowest form at its coverage, and whether it would form wasn't calculated. Every cell was relaxed as a bicrystal with guests at one of its two boundaries, whose grains could part and slide, and then between perfect crystals as the clean one was. The guests are an ordered array, and not a random one. The dilute guest had no moment over 0.1 μB, so no cell has spin.", "tests": "On 15 ordered grain boundaries in 11 conductors, 25 Å of each crystal in the slab changed the resistance by at most 0.5%. Relaxing a region about 10 Å thicker around each of those boundaries changed its resistance by at most 2%. As a second code, SIESTA with TBtrans repeated 200 of our smaller ordered boundaries in PBEsol, on the same structures and by the same formula. Of those, 95 had a guest, and 183 were drawn at random. It gave no result on 2 more. Our DFT code's whole resistance differed from SIESTA's by a median 1.3%, and by at most 20%. In seven null tests, in which the guest was the host's own atom in a shaken supercell, the resistance came within 1.5% of the clean boundary's, and our margin for a real change is twice that. Without the refined run, what the guests add in the main method moved by a median 0.2% of the clean boundary's resistance, and by at most 3%, in 51 cells of 19 cases. A null test at copper's coherent twin was then 3.6% off, so without that run the margin is 7% at a boundary that reflects under a tenth.", "lab_check": "We found no usable measurement of what a known amount of an impurity adds to a boundary's resistance. On elemental metals' clean boundaries this method missed its lab check, as in earlier studies, since real polycrystals resisted up to several times as much.", "the_dilute_site": {"about": "In r²SCAN, PBEsol and RPBE, on r²SCAN's structures, scaled to each method's lattice, at a fixed length and at 0 K. A negative energy favours the boundary over the guest's lowest such site in the bulk. In 20 tests, twice the area moved such an energy by about 0.04 eV on average (3 to 6% of the mean size), and by 0.2 eV at most. The lab check above isn't of these energies.", "sort": "in place of Co", "distance_from_the_boundary's_plane_A": 0.35, "segregation_energy_eV": {"RPBE": 0.0}}, "by_coverage": [{"guests_per_nm2": 0.79, "guests'_spacing_along_their_rows_and_between_those_A": [11.3, 11.2], "doubts": ["Some of these results are doubtful; see the notes after them."], "results": {"r²SCAN": {"specific_resistance_fOhm_m2": 2.08, "conductance_per_fOhm_m2": 0.3021, "perfect_crystal's_ballistic_conductance_per_fOhm_m2": 0.812, "percent_of_channels_reflected": 62.8, "program's_estimate_of_the_k_sum's_error_in_the_conductance_percent": 0.5}, "PBEsol": {"specific_resistance_fOhm_m2": 1.97, "conductance_per_fOhm_m2": 0.3133, "perfect_crystal's_ballistic_conductance_per_fOhm_m2": 0.82, "percent_of_channels_reflected": 61.8, "program's_estimate_of_the_k_sum's_error_in_the_conductance_percent": 0.6}, "LAK": {"specific_resistance_fOhm_m2": 2.16, "conductance_per_fOhm_m2": 0.2942, "perfect_crystal's_ballistic_conductance_per_fOhm_m2": 0.806, "percent_of_channels_reflected": 63.5, "program's_estimate_of_the_k_sum's_error_in_the_conductance_percent": 0.5}}, "clean_boundary's_specific_resistance_fOhm_m2": {"r²SCAN": 1.98, "PBEsol": 1.9, "LAK": 2.05}, "added_resistance_fOhm_m2": {"r²SCAN": 0.1, "PBEsol": 0.08, "LAK": 0.1}, "added_as_percent_of_the_clean": {"r²SCAN": 5, "PBEsol": 4, "LAK": 5}, "agreement": "All 3 methods with a value have it raise the resistance, by 4% to 5%.", "in_r²SCAN": {"guest's_neighbours_within_1.25_times_its_shortest_bonds_A": {"Si": [2.23, 2.37, 2.37, 2.4, 2.59, 2.62, 2.68], "Co": [2.46]}, "widening_over_the_clean_boundary_A": 0.02, "grains'_slide_from_the_start_A": 0.08, "largest_change_in_a_distance_under_3.5_A_from_the_start_A": 0.12, "guest's_Bader_charge_e": -1.62}, "notes_on_the_results": {"doubts": ["In r²SCAN and PBEsol and LAK this cell or the clean one lacks the second, refined self-consistent run, so their difference is less sure."]}}, {"guests_per_nm2": 2.36, "guests'_spacing_along_their_rows_and_between_those_A": [3.8, 11.3], "doubts": ["Some of these results are doubtful; see the notes after them."], "results": {"r²SCAN": {"specific_resistance_fOhm_m2": 2.03, "conductance_per_fOhm_m2": 0.3063, "perfect_crystal's_ballistic_conductance_per_fOhm_m2": 0.812, "percent_of_channels_reflected": 62.3, "program's_estimate_of_the_k_sum's_error_in_the_conductance_percent": 0.5}, "PBEsol": {"specific_resistance_fOhm_m2": 1.96, "conductance_per_fOhm_m2": 0.3148, "perfect_crystal's_ballistic_conductance_per_fOhm_m2": 0.82, "percent_of_channels_reflected": 61.6, "program's_estimate_of_the_k_sum's_error_in_the_conductance_percent": 0.6}, "LAK": {"specific_resistance_fOhm_m2": 2.08, "conductance_per_fOhm_m2": 0.3015, "perfect_crystal's_ballistic_conductance_per_fOhm_m2": 0.806, "percent_of_channels_reflected": 62.6, "program's_estimate_of_the_k_sum's_error_in_the_conductance_percent": 0.5}}, "clean_boundary's_specific_resistance_fOhm_m2": {"r²SCAN": 1.98, "PBEsol": 1.9, "LAK": 2.05}, "added_resistance_fOhm_m2": {"r²SCAN": 0.05, "PBEsol": 0.06, "LAK": 0.02}, "added_as_percent_of_the_clean": {"r²SCAN": 3, "PBEsol": 3, "LAK": 1}, "agreement": "The change is within our margin of 3% in some of the methods.", "in_r²SCAN": {"guest's_neighbours_within_1.25_times_its_shortest_bonds_A": {"Si": [2.27, 2.34, 2.34, 2.39, 2.51, 2.62, 2.62]}, "widening_over_the_clean_boundary_A": 0.14, "grains'_slide_from_the_start_A": 0.01, "largest_change_in_a_distance_under_3.5_A_from_the_start_A": 0.59, "guest's_Bader_charge_e": -1.7}, "notes_on_the_results": {"doubts": ["In r²SCAN and PBEsol and LAK this cell or the clean one lacks the second, refined self-consistent run, so their difference is less sure."]}}], "the_boundary": {"about": "In r²SCAN, for the clean boundary in the periodic bicrystal. A bond joins unlike atoms within 2.88 Å. An atom is disturbed if its neighbours lie, as a root mean square, over a tenth of the shortest bond from their places in either grain.", "lattice_constants_A": [5.316, 5.316, 5.316], "energy_J_m2": 0.974, "excess_volume_A3_per_A2": 0.09, "repeat's_area_A2": 42.4, "the_boundary's_plane_is": "a glide plane", "disturbed_atoms_per_nm2": 51.9, "net_bonds_missing_per_nm2": 9.4, "shortest_distances_A": {"bicrystal": {"Co–Co": 2.78, "Co–Si": 2.17, "Si–Si": 2.36}, "bulk": {"Co–Co": 3.76, "Co–Si": 2.3, "Si–Si": 2.66}}}, "structure_at_2.36_guests_per_nm2": {"guest's_place_among_the_atoms_between_counted_from_0": 30, "repeat_in_the_plane_A": [[3.7587, 0.0, 0.0], [0.0, 11.276, 0.0]], "lower_crystal": {"fills_the_heights_below_A": 2.932, "vectors_A": [[-3.7587, 0.0, 0.0], [0.0, -11.276, 0.0], [1.8793, 3.1322, 0.8859]], "atoms_A": [["Co", 0.989, 1.878, -0.391], ["Si", 0.989, 1.252, 1.824], ["Si", 0.989, -0.001, 6.254]]}, "atoms_between_A": [["Co", 0.989, 3.132, 3.156], ["Si", 2.868, 1.882, 3.604], ["Si", 0.989, 7.516, 3.602], ["Co", 2.868, 6.255, 4.039], ["Si", 0.989, 5.003, 4.51], ["Si", 2.868, 10.674, 4.488], ["Co", 0.989, 9.421, 4.911], ["Si", 2.868, 8.151, 5.338], ["Si", 0.989, 2.519, 5.372], ["Co", 2.868, 1.28, 5.842], ["Si", 0.989, 0.016, 6.24], ["Si", 2.868, 5.625, 6.25], ["Co", 0.989, 4.362, 6.754], ["Si", 0.989, 8.779, 7.094], ["Si", 2.868, 3.123, 7.216], ["Co", 2.868, 7.528, 7.544], ["Si", 0.989, 6.287, 8.017], ["Si", 2.868, 0.658, 8.039], ["Co", 0.989, 10.672, 8.472], ["Si", 2.868, 9.4, 8.821], ["Si", 0.989, 3.777, 8.947], ["Co", 2.868, 2.482, 9.568], ["Si", 2.868, 6.958, 9.73], ["Si", 0.989, 1.25, 9.76], ["Co", 0.989, 5.701, 10.242], ["Si", 2.868, 4.53, 10.48], ["Si", 0.989, 9.878, 10.522], ["Co", 2.868, 8.83, 11.112], ["Si", 0.989, 7.601, 11.443], ["Si", 2.869, 2.404, 11.838], ["P", 0.99, 0.59, 12.056], ["Si", 2.869, 10.528, 12.439], ["Si", 2.869, 5.006, 12.796], ["Co", 0.989, 6.208, 13.118], ["Si", 2.869, 7.551, 13.346], ["Si", 0.99, 1.946, 13.871], ["Co", 2.869, 3.095, 13.965], ["Si", 0.99, 4.399, 14.483], ["Si", 2.869, 10.123, 14.713], ["Co", 0.99, 0.054, 15.081], ["Si", 0.99, 6.865, 15.282], ["Si", 2.869, 1.284, 15.458], ["Co", 2.869, 8.108, 15.638], ["Si", 0.99, 9.332, 16.224], ["Si", 2.869, 3.777, 16.248], ["Co", 0.99, 5.018, 16.667], ["Si", 2.869, 6.287, 17.093], ["Si", 0.99, 0.676, 17.231], ["Co", 2.869, 1.925, 17.614], ["Si", 2.869, 8.75, 17.946], ["Si", 0.99, 3.178, 18.044], ["Co", 0.99, 10.005, 18.415], ["Si", 0.99, 5.655, 18.88], ["Si", 2.869, -0.004, 18.909], ["Co", 2.869, 6.914, 19.318], ["Si", 0.99, 8.151, 19.781], ["Si", 2.869, 2.532, 19.819], ["Co", 0.99, 3.79, 20.247], ["Si", 2.869, 5.042, 20.664], ["Si", 0.99, 10.65, 20.656], ["Co", 2.869, 0.63, 21.113], ["Si", 0.99, 1.89, 21.556], ["Si", 2.869, 7.527, 21.549], ["Co", 0.99, 8.78, 21.996]], "upper_crystal": {"fills_the_heights_above_A": 22.223, "vectors_A": [[3.7587, 0.0, 0.0], [0.0, 11.276, 0.0], [-1.8793, -3.1322, 0.8859]], "atoms_A": [["Co", 2.869, 9.408, 12.256], ["Si", 2.869, 10.035, 14.471], ["Si", 2.869, 11.287, 18.901]]}}, "notes_on_the_results": {"doubts": ["In r²SCAN the guest hardly binds to this boundary, if at all, so it wouldn't gather there. Its site lies 0.3 Å from the plane."]}, "run_times": ["r²SCAN relaxation between two leads, in our DFT code (112 atoms): 14 s on one H200.", "r²SCAN relaxation of a bicrystal and its third vector, in our DFT code, 4 runs (84 to 252 atoms): 21 to 485 s each on 32 vCPUs (AMD EPYC, AMD EPYC 9755, Intel Xeon).", "r²SCAN relaxation between two leads, in our DFT code, 2 runs (112 to 336 atoms): 157 to 1,146 s each on 32 vCPUs (AMD EPYC 9755).", "r²SCAN transmission in our DFT code (498 atoms): 689 s on one H100.", "PBEsol transmission in our DFT code (498 atoms): 592 s on one H100.", "LAK transmission in our DFT code (498 atoms): 2,421 s on one H100.", "r²SCAN transmission in our DFT code, 2 runs (166 atoms): 601 to 1,971 s each on 32 vCPUs (AMD EPYC, AMD EPYC 9755).", "PBEsol transmission in our DFT code, 2 runs (166 atoms): 868 to 1,392 s each on 32 vCPUs (AMD EPYC 9755).", "LAK transmission in our DFT code, 2 runs (166 atoms): 1,229 to 2,237 s each on 32 vCPUs (AMD EPYC 9755)."]}